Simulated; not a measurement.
{"formula": "CaCoNiSi2", "space_group": "I-4m2", "property": "surface energy and work function", "of": {"face": "(1 0 3)", "terminations": ["Co, with Si at 0.36 Å beneath it as cut", "Ni, with Si at 0.36 Å beneath it as cut"]}, "method": {"name": "r²SCAN on a slab", "program": "dft", "known_error": "In our r²SCAN tests on four faces of Fe and Ni, work functions were 0.25 to 1.0 eV too low, and Fe's mean surface energy matched measurement; other magnets' are untested."}, "notes": ["The slab was started in the crystal's magnetic order, and no other was tried at the face.", "The surface stress is rough: in our test on one face of a metal, it went from 0.8 to 1.9 N/m with the mesh and the thickness.", "The moments are sizes, for each element's outermost atoms, however deep those lie. Each is within a sphere whose radius is about 0.4 of its atom's shortest bond, so a change in that bond at the face changes the value by that alone.", "The cut breaks 13.3 Ca–Si (3.06 Å), 10.0 Ca–Co (3.13 Å), 10.0 Ca–Ni (3.13 Å), 6.7 Co–Ni (2.78 Å), 3.3 Co–Si (2.28 Å), 3.3 Ni–Si (2.28 Å) and 3.3 Si–Si (2.56 Å) bonds per nm², for the two new faces together.", "The slab's two sides differ, so its energy and stress are their means, and any pair of numbers is in the order of the terminations.", "The slab is bare and stoichiometric. A learned potential (PET-OMat) chose its cut and starting positions, from which r²SCAN relaxed it, with its middle held. A reconstruction may have been missed, and no other thickness was tried.", "The remaining notes are on the crystal's structure and ground state.", "r²SCAN puts the magnetic metals Cr, Fe and Co too low in energy beside many of their compounds, so one that has been made can seem unstable, most of all where that element is among its competing phases.", "r²SCAN can give a metal moments that are too large, or that the real one lacks, and can choose the wrong order."], "caution": "The crystal's structure or ground state is in some doubt; see the notes after the results.", "values": {"mean_surface_energy_J_per_m2": 1.36, "work_function_eV": [3.8, 3.85], "mean_tensile_surface_stress_averaged_over_directions_N_per_m": -0.3, "outer_atoms_move_out_from_slab_middle_A": [{"Co": -0.22}, {"Ni": -0.32}], "moment_within_spheres_of_topmost_atoms_μB": [{"Co": 1.36}, {"Co": 0.53}], "their_moment_within_spheres_in_the_crystal_μB": [{"Co": 1.01}, {"Co": 1.01}]}, "structure": {"cell": {"a": 3.927, "c": 9.77}, "sites": [["Ca", "2a", 0, 0, 0], ["Co", "2c", 0, 0.5, 0.25], ["Ni", "2d", 0, 0.5, 0.75], ["Si", "4e", 0, 0, 0.3689]], "relaxed_in": "r²SCAN", "starting_structure": "a calculated one from the Open Quantum Materials Database", "slab": {"atoms": 50, "thickness_A": 12.5, "surface_cell": {"a": 7.85, "b": 7.9, "gamma": 75.6}}}, "ground_state": {"method": "r²SCAN", "program": "dft", "energy_above_hull_meV_per_atom": 2, "magnetic_order": "antiferromagnetic", "kind_of_order_is_decided_in_this_method": false}, "notes_on_the_results": {"notes": ["The remaining notes are on the crystal's structure and ground state.", "The magnetic order is undecided, since the lowest states are too close to rank with confidence."]}, "run_times": {"this_property": ["The learned potential PET-OMat, first guess at the structure, which DFT may not use (10 atoms): 7 s on 4 vCPUs (Intel Xeon).", "The learned potential PET-OMat, screening and relaxations of candidate slabs, 3 runs (at most 96 atoms): from 25 s (1 face) to 2.8 min (12 faces) on 16 vCPUs, summing to 4.7 min.", "r²SCAN relaxation in a fixed cell, 5 runs (spin-polarised, cell with vacuum): from 2.5 min (30 atoms, 49 k-points, 4 steps) to 6.0 min (30 atoms, 35 k-points, 5 steps) on 16 vCPUs, summing to 18 min.", "r²SCAN single point, 9 runs (spin-polarised): from 49 s (10 atoms, 1,400 k-points) to 8.3 min (50 atoms, 49 k-points, cell with vacuum) on 16 vCPUs, summing to 35 min.", "Together these used 15 vCPU-hours.", "These runs were for 5 cuts of its faces together."]}}